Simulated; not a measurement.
{"formula": "Ag3NbSe2S2", "space_group": "Cmm2", "property": "point defect", "of": {"defect": "W on Nb's site"}, "method": {"name": "HSE06 supercell at one k-point, with the atoms held where r²SCAN+rVV10 left them after a search in PBEsol, and corrected for its size", "program": "VASP 6.6.1, with our DFT code for the band gap and the permittivities, and pydefect 0.10.1 for the correction"}, "notes": ["Charges from +1 to −1 were calculated, in a supercell of 48 atoms whose images lie 10.7 Å apart. There, at one mean-value k-point, away from Γ, VASP relaxed eleven defect structures with PBEsol, and then, with r²SCAN+rVV10, the best at each charge that the defect held. A relaxation stops, often at its first step in the second functional, once it is predicted to gain under 4 meV more in the first or 8 meV in the second, and that gain is counted. One that runs out of steps may have up to 50 meV left. The size correction (after Kumagai and Oba) uses a static permittivity of 5.5 to 5.7 by axis.", "Where W has a partly filled d or f shell, its levels are less sure, since its structures and spins come from semilocal functionals, and a hybrid too can misplace such a shell.", "Each charge's spin was chosen at a k-point that splits degenerate levels, and in PBEsol unless another came close there, so a higher one may be the true one. Only the nearest neighbours are listed, so longer bonds may be left out.", "Spin–orbit coupling is left out, though it is strong in the 5d shell of W, so any level or spin that involves that shell is less sure.", "The remaining notes are on the crystal's structure and ground state.", "r²SCAN+rVV10 puts Cu's and Ag's filled d levels too high, so such a compound's gap is typically 0.6 to 1.1 eV too narrow, and can close."], "caution": "Some of these results are doubtful; see the notes after them.", "structure": {"cell": {"a": 8.347, "b": 8.773, "c": 6.051}, "sites": [["Ag", "2a", 0, 0, 0], ["Ag", "4c", 0.25, 0.25, 0.4981], ["Nb", "2a", 0, 0, 0.4995], ["Se", "4d", 0.2452, 0, 0.7348], ["S", "4e", 0, 0.2163, 0.2748]], "relaxed_in": "r²SCAN+rVV10", "starting_structure": "a calculated one from the Open Quantum Materials Database"}, "values": {"host_band_gap_eV": 2.28, "stable_charges": [1, 0, -1], "transition_levels": [{"charges": "+1/0", "above_valence_band_eV": 1.04, "below_conduction_band_eV": 1.24}, {"charges": "0/-1", "above_valence_band_eV": 2.19, "below_conduction_band_eV": 0.09}]}, "ground_state": {"method": "r²SCAN+rVV10", "program": "our DFT code", "energy_above_hull_meV_per_atom": 60, "magnetic_order": "none"}, "notes_on_the_results": {"notes": ["VASP then ran HSE06 on three of the defect's structures and on the perfect cell, with the atoms held. Those are the states that were stable in r²SCAN or might become so, with any other spin that lay lowest in PBEsol but that neither of the two could hold, and the hybrid hasn't tested any other charge. The valence-band top is the perfect cell's highest level, moved by r²SCAN's step from its k-point to the true top, and the gap of 2.3 eV is HSE06's by our DFT code.", "As the Fermi level rises through the gap, the defect's charge goes from +1 to 0, then −1. (+1/0) lies 1.04 eV above the valence-band top and 1.24 eV below the conduction-band bottom. (0/−1) lies 2.19 eV above the valence-band top and 0.09 eV below the conduction-band bottom.", "Counting from the valence-band top, the study from r²SCAN+rVV10's energies, in the same gap, has (+1/0) at 1.09 eV; (0/−1) at 2.02 eV.", "At a charge of +1, it has 2 S at 2.27 Å and 2 Se at 2.43 Å, where Nb had 2 S at 2.33 Å and 2 Se at 2.49 Å. At a charge of 0, with one unpaired electron and 87% of the atoms' spin on one W, it has 2 S at 2.30 Å and 2 Se at 2.46 Å, where Nb had 2 S at 2.33 Å and 2 Se at 2.49 Å. At a charge of −1, with two unpaired electrons and 85% of the atoms' spin on one W, it has 2 S at 2.33 Å and 2 Se at 2.50 Å, where Nb had 2 S at 2.33 Å and 2 Se at 2.49 Å.", "The level (0/−1) lies so near the conduction-band bottom that the charge −1 may not be stable."], "on_the_method": {"known_error": "Twenty donors' levels were 0.13 eV from measured ones on average, but the eight deeper than 0.1 eV were 0.3 off and the worst 1.2."}}, "run_times": {"this_property": ["Our DFT code, r²SCAN single point, 2 runs (8 atoms): 8 s (48 k-points) and 15 s (180 k-points) on 4 vCPUs (AMD EPYC).", "Our DFT code, r²SCAN single point with band energies, 3 runs (8 atoms, 48 k-points): from 15 s (bands at 7 k-points) to 20 s (bands at 70 k-points) on 4 vCPUs (AMD EPYC), summing to 52 s.", "Our DFT code, HSE06 single point with band energies (8 atoms, 54 k-points, bands at 4 k-points): 70 s on 16 vCPUs (AMD EPYC).", "Our DFT code, r²SCAN single point with band energies (8 atoms, 108 k-points, bands at 4 k-points): 11 s on 4 vCPUs (AMD EPYC).", "Our DFT code, r²SCAN DFPT Γ-point phonons, permittivity and Born charges with their ground state (8 atoms, 105 k-points, further k-points of its own for the field's response): 35 s on 16 vCPUs (AMD EPYC).", "pydefect, finite-size charge corrections, 13 runs: 2 s each on 4 vCPUs, summing to 26 s.", "Its runs, timed or not, include those on the perfect crystal, and the semilocal search for the defect's structures."]}}